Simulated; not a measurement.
{"formula": "Zn4P6N12Se", "space_group": "I-43m", "property": "surface energy and band edges", "of": {"face": "(1 1 0)", "termination": "half a plane of P, with 2 N at 0.31 Å beneath it as cut"}, "method": {"name": "r²SCAN on a slab, with HSE06 for the band edges that are marked so", "program": "dft", "known_error": "In our tests on ten faces, ionisation energies were on average 0.4 eV off in HSE06 and 0.8 in r²SCAN, and up to 1.1 and 1.7 too low (MgO), and seven faces' affinities 0.3 and 0.4 eV off on average, and up to 0.9 and 1.2; the surface energy is untested."}, "notes": ["The band edges are the crystal's own, and leave out the face's states in the gap.", "The cut leaves half of one plane on each side, and a face that ends in a whole plane can have very different values.", "The cut breaks 8.4 P–N (1.63 Å) and 8.4 Zn–N (2.02 Å) bonds per nm², for the two new faces together.", "The slab is bare and stoichiometric. A learned potential (PET-OMat) chose its cut and starting positions, from which r²SCAN relaxed it, with its middle held. A reconstruction may have been missed.", "The remaining notes are on the crystal's structure and ground state.", "The gap in r²SCAN is typically 20 to 30% too narrow, by our tests."], "caution": "Some of these results are doubtful; see the notes after them.", "structure": {"cell": {"a": 8.226}, "sites": [["Zn", "8c", 0.1716, 0.1716, 0.1716], ["P", "12d", 0.25, 0.5, 0], ["N", "24g", 0.141, 0.141, 0.4128], ["Se", "2a", 0, 0, 0]], "relaxed_in": "r²SCAN", "starting_structure": "a calculated one from the Open Quantum Materials Database", "slab": {"atoms": 138, "thickness_A": 17.4, "surface_cell": {"a": 7.12, "b": 13.64, "gamma": 100.0}}}, "values": {"surface_energy_J_per_m2": 2.92, "ionisation_energy_eV": 7.29, "electron_affinity_eV": 2.45, "ionisation_energy_hse06_eV": 7.87, "electron_affinity_hse06_eV": 2.01, "gap_at_face_eV": 1.34, "filled_surface_states_above_valence_top_eV": 1.19, "empty_surface_states_below_conduction_bottom_eV": 2.3, "tensile_surface_stress_averaged_over_directions_N_per_m": 3.9, "outer_atoms_move_out_from_slab_middle_A": {"P": 0.07}}, "ground_state": {"method": "r²SCAN", "program": "dft", "energy_above_hull_meV_per_atom": 0, "magnetic_order": "none"}, "notes_on_the_results": {"notes": ["Relaxing forms new N–N bonds of 1.81 Å.", "The face's states suggest that broken P–N bonds are left dangling, and a face that rebonds can have a far lower energy and other band edges.", "Another cut of this face, which the learned potential puts about as low or lower, wasn't calculated to the end or failed a check."]}, "run_times": {"this_property": ["The learned potential PET-OMat, first guess at the structure, which DFT may not use (23 atoms): 7 s on 4 vCPUs (AMD EPYC).", "The learned potential PET-OMat, screening and relaxations of candidate slabs, 5 runs: from 2.7 min (at most 128 atoms, 1 face) to 7.6 min (at most 200 atoms, 2 faces) on 16 vCPUs, summing to 24 min.", "r²SCAN single point, 22 runs: from 18 s (92 atoms, 2 k-points, cell with vacuum) to 7.1 min (138 atoms, 40 k-points, cell with vacuum) on 16 vCPUs (AMD EPYC), summing to 48 min.", "r²SCAN single point, 5 runs: from 12 s (23 atoms, 54 k-points) to 73 s (46 atoms, 30 k-points) on 4 vCPUs (AMD EPYC), summing to 3.1 min.", "r²SCAN relaxation in a fixed cell, 10 runs (cell with vacuum): from 31 s (69 atoms, 4 k-points, 7 steps) to 14 min (115 atoms, 25 k-points, 16 steps) on 16 vCPUs (AMD EPYC), summing to 40 min.", "HSE06 single point with band energies (23 atoms, 3×3×3 k-mesh, bands at 4 k-points): 37 s on 16 vCPUs (AMD EPYC).", "r²SCAN single point with band energies (23 atoms, 3×3×3 k-mesh, bands at 1 k-point): 8 s on 4 vCPUs (AMD EPYC).", "r²SCAN single point with band energies, 2 runs (cell with vacuum): 95 s (115 atoms, 9 k-points, bands at 16 k-points) and 3.3 min (138 atoms, 6 k-points, bands at 17 k-points) on 16 vCPUs (AMD EPYC).", "HSE06 single point, 3 runs (cell with vacuum): from 15 min (69 atoms, 4 k-points) to 1.7 h (69 atoms, 9 k-points) on 16 vCPUs (AMD EPYC), summing to 2.3 h.", "HSE06 single point (92 atoms, 6 k-points, cell with vacuum): 82 min on 32 vCPUs (AMD EPYC).", "Together these used 112 vCPU-hours.", "These runs were for 6 cuts of its faces together."]}}